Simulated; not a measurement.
{"material": "amorphous SiO₂/largely crystalline HfO₂ with an oxide layer of 50% Ga and 50% Ti", "family": "dipole layers between amorphous silica and largely crystalline hafnia", "design": {"dopant": "Ga", "codopant": "Ti", "share": 50}, "added_cations_1e14_per_cm2": {"Ga": 3.63, "Ti": 3.63}, "method": "Learned potentials made this structure. NEP89 quenched the two films, and PET-MAD relaxed them, and then, with every mass set to 25 u, melted the middle of the stack at 5000 K, held it at 3200 K for 4.5 ps, cooled it to 1400 K in 9 ps and then to 100 K, and relaxed it. r²SCAN at 500 eV (PAW, Γ point, dipole correction) then relaxed it for up to 12 steps, towards 0.12 eV/Å. Atoms tagged 0 stayed where the potentials put them, and those tagged 2 moved as one body. The undoped stacks' and crystalline oxides' values were calculated beforehand in the DFT code, with the same PAW files. A threshold shift is the vacuum step of a blank, which is the same stack with a layer of HfO₂, less this stack's.", "check_against_measurements": "This method missed its check: for six elements, differences between mean shifts were 0.32 V off, where 0.25 was allowed and predicting no change gives 0.44. That supports a large change's direction, and not its size. The other quantities are unchecked. No measured shift was compared for Ga. Measured with Ti alone, in other stacks: about +0.25 V for 1 nm of its oxide (Maeng et al., Applied Physics Letters 96, 082905, 2010).", "limits": "There is no silicon channel, gate metal or fixed charge, and the layer was put at the interface by hand. The potentials have no explicit long-range electrostatics. PET-MAD's energies favour large dipoles more than r²SCAN's do, so it probably exaggerates differences between layers. The slab's free faces can set its gap. The melt's height is fixed by an assumed volume for each oxide, which the added thickness mostly repeats.", "note": "This is one small glass. Its step scatters from glass to glass by 0.6 to 1.2 V, depending on the layer, so only the mean of many is a prediction. A state's shares are as the DFT code divides it among the atoms, and another division would give other shares.", "zero_of_the_shifts": "The blank only adds HfO₂ to HfO₂, which should shift nothing, yet its vacuum step lies 0.26 ± 0.05 V from that of the stack with no layer, for an unknown cause. So the zero of these shifts is unsure by about that much, and those from the blank were mostly more negative than the measured ones.", "threshold_shift_of_all_cells_V": {"mean": 0.102, "standard_error": 0.063, "cells": 127, "mean_from_the_stack_with_no_layer": 0.364}, "r2SCAN": {"vacuum_step_hafnia_less_silica_eV": -1.671, "slab_gap_eV": 3.188, "highest_filled_state_shares": {"O": 0.95, "Si": 0.0, "Hf": 0.05, "Ga": 0.0, "Ti": 0.0}, "lowest_empty_state_shares": {"O": 0.21, "Si": 0.01, "Hf": 0.01, "Ga": 0.0, "Ti": 0.77}, "threshold_shift_V": 0.249, "largest_force_left_eV_per_angstrom": 0.114, "dopants": {"Ga": {"effective_coordination_number": 3.93, "oxygen_bond_angstrom": 1.848, "share_of_its_oxygens_on_Si": 0.2, "share_of_its_oxygens_on_Hf": 0.73}, "Ti": {"effective_coordination_number": 4.38, "oxygen_bond_angstrom": 1.871, "share_of_its_oxygens_on_Si": 0.4, "share_of_its_oxygens_on_Hf": 0.33}}, "Si_O_Si_bridges": 43, "oxygens_on_one_Si": 10, "O_O_bonds": 0}, "structure_from_the_learned_potentials": {"cell_angstrom": [10.5, 10.5, 29.0], "elements": "O O Si O O O O O O Si Si O Si Si Si O O O Si O O O Si O O O Si Si O O Si O O O Si O Si O O Si O O O O O Si O Si O Si Si O O Si Si Si O O O O O Si O O O O Si Si O O O O Hf Hf O Hf O O Hf O Hf O O Hf Hf O Hf O Hf O O O O O O Hf O O O O O Hf O Hf O O Hf Hf O O Hf O O O O O O O O O Hf O O O O Hf O O Hf Hf Hf O O Hf O Hf Hf O O O O O Hf O O O O Ga Ga O Ti O O O Ti O Ti O Ga O Ga O Ti O O O", "tags": "1000010001111101010001000001111010010001110111011001110010010001001010101112121211112221212222111111221111212121222121221211221211112222222211221111111111111111111111", "positions_angstrom": [[5.32, 4.406, 10.362], [2.27, 1.735, 8.569], [4.449, 5.534, 6.371], [8.019, 7.15, 5.378], [8.524, 3.012, 6.603], [10.014, 6.684, 10.598], [5.318, 6.712, 5.63], [0.569, 9.319, 8.818], [6.514, 10.289, 7.869], [2.736, 0.747, 9.774], [3.23, 6.625, 12.041], [5.869, 8.716, 9.973], [0.187, 1.106, 11.654], [6.548, 10.029, 13.452], [6.81, 8.898, 8.686], [0.041, 4.001, 16.267], [5.598, 1.404, 6.006], [8.334, 9.051, 9.299], [6.651, 0.181, 6.27], [6.735, 7.722, 7.576], [9.37, 0.597, 8.022], [7.817, 0.553, 13.776], [8.494, 4.187, 7.716], [1.124, 5.967, 8.494], [9.398, 8.479, 7.069], [2.342, 7.92, 7.347], [1.857, 1.486, 6.981], [9.838, 3.635, 10.328], [3.977, 1.268, 10.652], [3.469, 0.833, 15.916], [8.69, 6.132, 11.409], [7.057, 4.287, 8.416], [5.015, 2.846, 12.472], [2.818, 5.676, 6.277], [5.484, 4.293, 8.76], [3.154, 1.182, 13.256], [4.62, 2.615, 6.503], [8.17, 0.663, 5.834], [8.886, 5.684, 7.299], [6.151, 7.887, 11.343], [2.399, 7.12, 13.355], [3.618, 5.061, 12.236], [1.88, 10.378, 6.749], [4.653, 7.395, 11.792], [9.799, 2.082, 10.732], [0.923, 5.973, 10.109], [4.791, 5.529, 7.966], [2.431, 1.104, 14.706], [7.264, 6.759, 10.908], [1.972, 9.331, 7.982], [1.638, 6.504, 7.027], [8.693, 4.509, 11.1], [5.516, 0.328, 12.506], [5.057, 4.367, 11.972], [9.27, 1.555, 6.699], [6.573, 7.714, 5.956], [2.207, 6.708, 10.77], [0.367, 1.914, 6.422], [4.869, 4.063, 5.771], [6.138, 5.067, 12.959], [4.868, 2.918, 8.105], [9.285, 6.987, 6.417], [3.149, 9.836, 8.974], [1.783, 2.598, 15.069], [9.59, 3.572, 8.744], [6.321, 9.27, 5.484], [4.374, 1.398, 12.218], [9.541, 9.507, 8.325], [1.53, 0.696, 10.868], [3.066, 2.214, 6.184], [0.762, 4.406, 10.572], [0.346, 6.641, 6.026], [5.103, 9.227, 19.403], [8.454, 4.118, 19.466], [10.287, 0.279, 19.87], [3.226, 0.552, 22.084], [6.893, 8.15, 19.294], [8.476, 9.644, 21.606], [6.585, 6.517, 17.895], [6.724, 7.239, 23.619], [10.06, 1.444, 18.043], [0.662, 10.157, 17.571], [9.661, 1.506, 15.577], [7.54, 5.4, 14.259], [10.225, 5.8, 22.096], [3.222, 4.426, 23.569], [8.479, 3.135, 23.192], [6.868, 8.705, 12.557], [4.977, 8.387, 23.19], [10.261, 8.124, 19.82], [1.477, 6.916, 21.803], [4.974, 1.67, 21.799], [4.976, 6.918, 21.801], [3.224, 9.676, 23.552], [8.527, 5.576, 18.073], [8.563, 9.308, 19.433], [1.569, 7.766, 18.059], [5.306, 10.444, 17.838], [6.924, 6.205, 15.927], [4.899, 7.802, 17.842], [10.224, 7.238, 23.618], [3.226, 5.799, 22.096], [3.114, 0.217, 19.674], [1.447, 3.943, 19.645], [6.457, 1.625, 16.181], [10.286, 5.431, 19.967], [6.725, 5.802, 22.093], [6.729, 1.52, 18.325], [10.23, 1.985, 23.612], [9.408, 9.176, 14.94], [8.476, 8.39, 23.19], [3.193, 3.0, 19.972], [8.481, 4.394, 21.613], [1.48, 1.67, 21.794], [1.471, 9.641, 21.605], [6.708, 0.186, 19.964], [6.728, 9.682, 23.562], [4.861, 2.501, 18.153], [4.981, 9.642, 21.606], [10.23, 4.428, 23.57], [1.435, 9.317, 19.436], [3.226, 1.982, 23.619], [4.902, 5.305, 17.957], [3.267, 5.522, 20.007], [4.971, 4.392, 21.613], [4.975, 3.135, 23.194], [6.675, 5.477, 19.859], [6.726, 4.428, 23.564], [4.99, 4.061, 19.556], [10.304, 6.645, 18.302], [3.284, 6.707, 18.398], [3.299, 8.231, 19.77], [8.474, 6.919, 21.801], [10.228, 0.55, 22.086], [6.726, 1.988, 23.615], [1.476, 8.385, 23.19], [6.726, 0.553, 22.087], [3.228, 7.236, 23.622], [10.225, 9.68, 23.561], [8.477, 1.67, 21.799], [10.222, 2.907, 19.545], [6.746, 2.964, 19.791], [1.478, 3.134, 23.192], [1.476, 4.39, 21.61], [8.414, 0.225, 18.002], [0.4, 7.108, 15.906], [1.254, 10.5, 14.637], [7.876, 1.868, 15.128], [5.176, 0.237, 16.022], [1.703, 2.439, 17.901], [9.953, 0.084, 14.091], [8.73, 6.355, 13.019], [0.213, 2.018, 13.061], [2.556, 5.323, 15.65], [10.408, 3.235, 14.442], [8.397, 3.561, 14.467], [1.382, 6.248, 14.624], [1.606, 5.178, 18.049], [10.345, 8.862, 16.452], [10.014, 10.272, 12.25], [3.299, 1.676, 18.604], [0.45, 4.838, 13.834], [1.742, 3.882, 16.52], [8.387, 2.722, 17.89], [9.07, 8.148, 17.663], [5.825, 9.586, 14.822]]}, "structure_after_r2SCAN": {"cell_angstrom": [10.5, 10.5, 29.0], "elements": "O O Si O O O O O O Si Si O Si Si Si O O O Si O O O Si O O O Si Si O O Si O O O Si O Si O O Si O O O O O Si O Si O Si Si O O Si Si Si O O O O O Si O O O O Si Si O O O O Hf Hf O Hf O O Hf O Hf O O Hf Hf O Hf O Hf O O O O O O Hf O O O O O Hf O Hf O O Hf Hf O O Hf O O O O O O O O O Hf O O O O Hf O O Hf Hf Hf O O Hf O Hf Hf O O O O O Hf O O O O Ga Ga O Ti O O O Ti O Ti O Ga O Ga O Ti O O O", "tags": "1000010001111101010001000001111010010001110111011001110010010001001010101112121211112221212222111111221111212121222121221211221211112222222211221111111111111111111111", "positions_angstrom": [[5.325, 4.347, 10.359], [2.27, 1.735, 8.569], [4.449, 5.534, 6.371], [8.019, 7.15, 5.378], [8.524, 3.012, 6.603], [10.087, 6.534, 10.604], [5.318, 6.712, 5.63], [0.569, 9.319, 8.818], [6.514, 10.289, 7.869], [2.835, 0.752, 9.739], [3.34, 6.438, 12.027], [5.878, 8.563, 9.941], [0.272, 0.903, 11.54], [6.793, 9.825, 13.228], [6.81, 8.898, 8.686], [0.374, 3.58, 16.164], [5.598, 1.404, 6.006], [8.33, 9.062, 9.301], [6.651, 0.181, 6.27], [6.735, 7.722, 7.576], [9.37, 0.597, 8.022], [8.12, 0.202, 13.676], [8.494, 4.187, 7.716], [1.124, 5.967, 8.494], [9.398, 8.479, 7.069], [2.342, 7.92, 7.347], [1.857, 1.486, 6.981], [9.918, 3.499, 10.304], [4.147, 1.198, 10.55], [3.695, 0.413, 15.841], [8.766, 5.96, 11.384], [7.057, 4.287, 8.416], [5.118, 2.684, 12.446], [2.818, 5.676, 6.277], [5.484, 4.293, 8.76], [3.548, 0.744, 13.17], [4.62, 2.615, 6.503], [8.17, 0.663, 5.834], [8.886, 5.684, 7.299], [6.247, 7.666, 11.245], [2.529, 6.907, 13.364], [3.701, 4.876, 12.288], [1.88, 10.378, 6.749], [4.768, 7.182, 11.763], [9.902, 1.928, 10.654], [0.993, 5.845, 10.1], [4.791, 5.529, 7.966], [2.725, 0.687, 14.557], [7.345, 6.532, 10.802], [1.972, 9.331, 7.982], [1.638, 6.504, 7.027], [8.796, 4.324, 11.153], [5.941, 0.263, 12.219], [5.14, 4.207, 11.969], [9.27, 1.555, 6.699], [6.573, 7.714, 5.956], [2.304, 6.523, 10.773], [0.367, 1.914, 6.422], [4.869, 4.063, 5.771], [6.275, 4.863, 12.915], [4.868, 2.918, 8.105], [9.285, 6.987, 6.417], [3.149, 9.836, 8.974], [2.072, 2.187, 14.863], [9.59, 3.572, 8.744], [6.321, 9.27, 5.484], [4.653, 1.196, 12.084], [9.541, 9.507, 8.325], [1.699, 0.659, 10.872], [3.066, 2.214, 6.184], [0.854, 4.26, 10.509], [0.346, 6.641, 6.026], [5.431, 8.628, 19.209], [8.808, 3.495, 19.29], [10.642, -0.365, 19.699], [3.588, -0.123, 21.908], [7.223, 7.535, 19.183], [8.837, 8.968, 21.429], [6.938, 5.937, 17.806], [7.086, 6.564, 23.442], [10.403, 0.842, 17.865], [0.961, 9.542, 17.376], [9.978, 1.055, 15.467], [7.763, 5.014, 14.144], [10.587, 5.124, 21.919], [3.583, 3.75, 23.393], [8.841, 2.46, 23.016], [7.069, 8.49, 12.367], [5.339, 7.711, 23.013], [10.594, 7.495, 19.629], [1.839, 6.24, 21.627], [5.336, 0.995, 21.622], [5.338, 6.243, 21.624], [3.585, 9.001, 23.376], [8.866, 4.972, 17.92], [8.896, 8.701, 19.266], [1.929, 7.147, 17.903], [5.676, 9.838, 17.621], [7.234, 5.753, 15.827], [5.243, 7.203, 17.7], [10.586, 6.563, 23.442], [3.588, 5.124, 21.919], [3.458, -0.42, 19.426], [1.787, 3.308, 19.468], [6.754, 1.173, 16.057], [10.652, 4.792, 19.777], [7.086, 5.127, 21.916], [7.082, 0.913, 18.165], [10.591, 1.31, 23.436], [9.713, 8.733, 14.753], [8.838, 7.714, 23.014], [3.522, 2.342, 19.787], [8.842, 3.719, 21.436], [1.842, 0.994, 21.617], [1.833, 8.966, 21.429], [7.055, -0.446, 19.784], [7.09, 9.006, 23.385], [5.194, 1.87, 18.005], [5.343, 8.967, 21.43], [10.592, 3.752, 23.394], [1.781, 8.681, 19.257], [3.587, 1.307, 23.442], [5.267, 4.694, 17.801], [3.631, 4.87, 19.839], [5.333, 3.716, 21.437], [5.337, 2.46, 23.018], [7.031, 4.836, 19.709], [7.088, 3.753, 23.387], [5.325, 3.423, 19.382], [10.636, 6.048, 18.121], [3.642, 6.097, 18.255], [3.648, 7.6, 19.631], [8.836, 6.243, 21.625], [10.589, -0.125, 21.909], [7.087, 1.313, 23.438], [1.838, 7.71, 23.014], [7.087, -0.122, 21.911], [3.59, 6.56, 23.445], [10.587, 9.004, 23.384], [8.839, 0.994, 21.623], [10.564, 2.267, 19.382], [7.098, 2.339, 19.619], [1.84, 2.459, 23.015], [1.838, 3.715, 21.434], [8.759, -0.374, 17.829], [0.62, 6.559, 15.826], [1.538, 10.114, 14.401], [8.2, 1.466, 15.064], [5.425, -0.157, 15.871], [2.01, 1.87, 17.694], [10.232, -0.324, 13.919], [8.836, 6.171, 12.992], [0.323, 1.684, 12.987], [2.863, 4.859, 15.485], [10.634, 2.89, 14.356], [8.664, 3.177, 14.396], [1.645, 5.802, 14.53], [1.993, 4.586, 17.904], [10.536, 8.317, 16.291], [10.184, 9.994, 12.054], [3.601, 1.064, 18.367], [0.658, 4.469, 13.687], [2.086, 3.394, 16.351], [8.735, 2.128, 17.706], [9.33, 7.545, 17.509], [5.933, 9.35, 14.496]]}, "run_times": ["melt and quench of 2 cells with the learned potential PET-MAD, 64 runs (166 atoms): 3,446 to 5,649 s each on 4 vCPUs (AMD EPYC).", "r²SCAN relaxation, 128 runs (166 atoms): 92 to 744 s each on 16 vCPUs (AMD EPYC, Intel Xeon).", "HSE06 single point, 4 runs (166 atoms): 446 to 1,304 s each on 16 vCPUs (AMD EPYC, Intel Xeon)."]}